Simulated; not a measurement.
{"material": "rutile TiO₂ with 2 In for Ti and 1 W for Ti in 16 formula units, in the lowest arrangement found, stress-free", "wanted": "its energy against competing phases", "series": ["rutile TiO₂ with 2 In for Ti in 16 formula units, made neutral, in the lowest arrangement found, stress-free: what makes it neutral changes", "rutile TiO₂ with n times 2 In for Ti and 1 W for Ti, in the lowest arrangement found, stress-free: the share changes", "rutile TiO₂ with 2 M for Ti and 1 W for Ti in 16 formula units, in the lowest arrangement found, stress-free: M changes", "rutile TiO₂ with 2 In for Ti and 1 M for Ti in 16 formula units, in the lowest arrangement found, stress-free: M changes"], "method": "Plane-wave PAW DFT in VASP 6.6.1 (a patched build, r10), at 0 K and without spin, in a neutral periodic cell, Ti₁₃In₂WO₃₂. It has a cutoff of 600 eV, mostly the GW potentials, a correction for Pulay stress, and 8 k-points, moved a quarter of a step off Γ. The learned potential PET-MAD relaxed all 27 distinct arrangements of the added and missing atoms. It then searched for distortions from 201 shaken starts, and PBEsol relaxed its lowest 6 minima and went on from the lowest. The arrangements had two searches, of which the second and longer favoured symmetric ones, and replaced the first only if PBEsol put it 3 meV per formula unit lower. As the cell repeats, its added In and W atoms form endless rows of sites under 4.7 Å apart. Each functional relaxed the atoms and the lattice itself, and went on downhill wherever a vibration at Γ was unstable, alone or with a strain, whose stiffness was taken from the learned potential. So only distortions with this cell's period were tried. Each other phase has its own search and relaxations, in a cell and on a k-mesh of its own. The α-PbO₂-type cell had no test of its vibrations in DFT. HSE06's energies are for the r²SCAN+rVV10 structures, as PBEsol's on a fine k-mesh plus the hybrid's change from it on a coarse one.", "definitions": "A formula unit is that of the undoped host, TiO₂, with its share of any added or missing atoms. Energies have no zero-point or thermal part, and no surfaces. A cell's framework is the bonds of the cations on Ti's sites, up to 1.3 times each one's mean length. The cell counts as its phase while it keeps most of the ideal framework's bonds, gains few others, and keeps roughly its shape, so it may be tilted, distorted, or rebuilt around a dopant. Coordinations are Hoppe's effective ones.", "known_errors": ["Against measurements, where the first method is judged by marks that were set beforehand.", "The enthalpy from undoped rutile to anatase, brookite and α-PbO₂-type TiO₂, in r²SCAN+rVV10, PBEsol, the LDA and HSE06: 3 changes are off by 169%, 287%, 240% and 305% of their mean size (mark 50%); the sign is right in 0, 0, 0 and 0 of 3 (mark 100%). That misses.", "Every method here puts undoped anatase, brookite and α-PbO₂-type TiO₂ below rutile, though all three are measured to lie above it.", "In four cases, finer k-meshes moved these energies by up to 1.5 meV per formula unit (6% of that difference), and HSE06's by up to 4 meV (1% of that one).", "A doped cell is one arrangement, and not an average over them. So the arrangement, and the cell's shape, can decide the sign of a change, and of a trend with the share.", "The learned potential slightly favours polar forms. Of the first 135 cells that were searched again from another seed, two ended lower, by 1 and 4 meV per formula unit. "], "the anatase phase's energy over the rutile one's, in meV per formula unit": {"r²SCAN+rVV10": 33.7, "PBEsol": -26.4, "LDA": 3.0, "HSE06": -58.9, "methods_agree_on_the_sign": "no"}, "the α-PbO₂-type phase's energy over the rutile one's, in meV per formula unit": {"r²SCAN+rVV10": -47.2, "PBEsol": -38.6, "LDA": -46.0, "HSE06": -30.7, "methods_agree_on_the_sign": "yes"}, "changes": {"from": "rutile TiO₂, stress-free", "the anatase phase's energy over the rutile one's, in meV per formula unit": {"r²SCAN+rVV10": 38.0, "PBEsol": 36.4, "LDA": 37.6, "HSE06": 32.4, "methods_agree_on_the_sign": "yes"}, "the α-PbO₂-type phase's energy over the rutile one's, in meV per formula unit": {"r²SCAN+rVV10": -20.6, "PBEsol": -16.2, "LDA": -17.5, "HSE06": -24.5, "methods_agree_on_the_sign": "yes"}}, "each_phase_in_r²SCAN+rVV10": {"rutile": {"space_group": "P1", "a_b_c_A": [4.628, 4.643, 3.0], "volume_per_formula_unit_A3": 32.22, "mean_bond_A_and_coordination": {"Ti": [1.949, 5.7], "In": [2.125, 6.0], "W": [1.907, 5.8]}, "framework's_bonds": {"ideal": 96, "lost": 0, "new": 0}, "largest_shift_from_an_ideal_site_A": 0.21, "HSE06_gap_eV": 3.38}, "anatase": {"space_group": "C2", "a_b_c_A": [3.808, 3.808, 9.765], "volume_per_formula_unit_A3": 35.4, "mean_bond_A_and_coordination": {"Ti": [1.948, 5.8], "In": [2.104, 5.9], "W": [1.896, 5.7]}, "framework's_bonds": {"ideal": 96, "lost": 0, "new": 0}, "largest_shift_from_an_ideal_site_A": 0.17, "HSE06_gap_eV": 3.66}, "α-PbO₂-type": {"space_group": "P1", "a_b_c_A": [4.58, 5.57, 4.953], "volume_per_formula_unit_A3": 31.59, "mean_bond_A_and_coordination": {"Ti": [1.937, 5.4], "W": [1.895, 5.6], "In": [2.13, 5.9]}, "framework's_bonds": {"ideal": 96, "lost": 0, "new": 0}, "largest_shift_from_an_ideal_site_A": 0.25, "HSE06_gap_eV": 4.17}}, "run_times": ["a search with the learned potential PET-MAD, 3 runs (48 atoms): 205 to 357 s each on 16 vCPUs (AMD EPYC).", "a search with the learned potential PET-MAD, 3 runs (48 atoms): 197 to 519 s each on 32 vCPUs (AMD EPYC).", "PBEsol relaxation in VASP, 24 runs (48 atoms): 198 to 1,650 s each on 32 vCPUs (AMD EPYC, Intel Xeon).", "PBEsol forces on displaced atoms in VASP, 30 runs (48 atoms): 1,773 to 6,102 s each on 32 vCPUs (AMD EPYC, Intel Xeon).", "r²SCAN+rVV10 relaxation in VASP, 4 runs (48 atoms): 601 to 2,041 s each on 32 vCPUs (AMD EPYC, Intel Xeon).", "PBEsol permittivity and Born charges by perturbation theory in VASP, 3 runs (48 atoms): 2,603 to 5,742 s each on 32 vCPUs (Intel Xeon).", "r²SCAN+rVV10 forces on displaced atoms in VASP, 13 runs (48 atoms): 1,159 to 2,956 s each on 32 vCPUs (AMD EPYC, Intel Xeon).", "r²SCAN+rVV10 relaxation under constant forces in VASP, 6 runs (48 atoms): 1,614 to 3,953 s each on 32 vCPUs (AMD EPYC, Intel Xeon).", "r²SCAN+rVV10 levels on a fine mesh in VASP (48 atoms): 1,195 s on 32 vCPUs (Intel Xeon).", "PBEsol relaxation under constant forces in VASP, 5 runs (48 atoms): 608 to 1,333 s each on 32 vCPUs (AMD EPYC, Intel Xeon).", "PBEsol levels on a fine mesh in VASP, 4 runs (48 atoms): 637 to 1,516 s each on 32 vCPUs (AMD EPYC, Intel Xeon).", "LDA relaxation in VASP, 3 runs (48 atoms): 363 to 1,039 s each on 32 vCPUs (AMD EPYC, Intel Xeon).", "LDA forces on displaced atoms in VASP, 8 runs (48 atoms): 824 to 2,809 s each on 32 vCPUs (AMD EPYC, Intel Xeon).", "LDA permittivity and Born charges by perturbation theory in VASP (48 atoms): 4,020 s on 32 vCPUs (AMD EPYC).", "LDA relaxation under constant forces in VASP, 4 runs (48 atoms): 782 to 1,260 s each on 32 vCPUs (AMD EPYC, Intel Xeon).", "LDA levels on a fine mesh in VASP (48 atoms): 1,232 s on 32 vCPUs (Intel Xeon).", "HSE06 single point in VASP, 3 runs (48 atoms): 2,126 to 4,041 s each on 32 vCPUs (AMD EPYC, Intel Xeon).", "dielectric-dependent hybrid single point in VASP (48 atoms): 3,285 s on 32 vCPUs (Intel Xeon)."]}